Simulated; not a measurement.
{"formula": "Mg2CuZn3", "space_group": "P6_3/mmc", "property": "orbital make-up of the electronic states", "method": {"name": "r²SCAN, with Löwdin's projections of the states", "program": "our DFT code", "known_error": "In our tests on 61 crystals, our DFT code and VASP agreed within 0.05 eV on a centre and 1 point on a share nine times in ten, but another choice of orbitals often changes a share by 10 to 60% of itself, and typically moves a centre by 0.1 eV, or by 0.3 for an early metal's d and 0.7 for a metal's p."}, "notes": ["Our DFT code projects the states on free atoms' orbitals, made orthogonal by Löwdin's method, and our own script averages over energy, so counts and shares are approximate.", "A shell's centre is the mean energy of the middle 80% of its filled states, over all its element's atoms, and its marks are the means around their 10% and 90% points. Its count includes its share of the bonds, so a formally empty shell has one too.", "In our tests against measurement (in arXiv:1505.05245 and arXiv:2007.11150), r²SCAN put the d states of Zn and Cd 1.6 to 3.2 eV too high.", "Energies are from the Fermi level, and states are counted down to −12 eV, or −17 for Zn 3d. A shell may have gaps between its marks, so its centre is a mean and needn't be a level. Weight in a distant band can pull a mark far out, and the centre too.", "Densities of states are of both spins, and are converged to about 5%, except beside narrow peaks and in dips. Those at the Fermi level are averaged over about 0.1 eV, so beside a steep edge they take in its tail."], "caution": "Some of these results are doubtful; see the notes after them.", "values": {"filled_shells": {"Cu 3d": {"electrons_per_atom": 9.8, "centre_eV": -3.44, "lower_mark_eV": -4.2, "upper_mark_eV": -2.8}, "Zn 3d": {"electrons_per_atom": 10.0, "centre_eV": -7.88, "lower_mark_eV": -8.4, "upper_mark_eV": -7.4}}, "states_at_the_fermi_level_per_eV_per_atom": 0.28, "mean_states_per_eV_per_atom_in_ranges_from_the_fermi_level": {"−1.5 to 0 eV": 0.29, "−0.3 to 0 eV": 0.26, "0 to 0.3 eV": 0.31, "0 to 1.5 eV": 0.24}, "shares_at_the_fermi_level_percent": {"Cu 3d": 4, "Zn 3d": 1, "the rest": 95}, "states_at_the_fermi_level_per_eV_per_atom_of_its_element": {"Cu 3d": 0.058, "Zn 3d": 0.007}}, "structure": {"cell": {"a": 5.068, "c": 8.311}, "sites": [["Mg", "4f", "1/3", "2/3", 0.059], ["Cu", "2a", 0, 0, 0], ["Zn", "6h", 0.8325, 0.665, 0.25]], "relaxed_in": "r²SCAN", "starting_structure": "a calculated one from the Alexandria database"}, "ground_state": {"method": "r²SCAN", "program": "our DFT code", "energy_above_hull_meV_per_atom": 13, "magnetic_order": "none"}, "notes_on_the_results": {"notes": ["Within 1.5 eV of the Fermi level the density of states, per eV and atom and averaged over about 0.1 eV, is highest (0.36) at −0.90 eV. Within 1.5 eV of the Fermi level it is lowest (0.18) at +0.70 eV.", "The rest of the states lies in shells that aren't named, such as most elements' outer s, or in no orbital, as between the atoms. At the Fermi level it is so large that the named shells are a poor description. Most metals' empty p shells aren't projected on, so their neighbours' counts and shares take in part of that weight.", "The remaining notes are on the crystal's structure and ground state.", "The crystal lies 13 meV per atom above another structure of this formula, one from Alexandria in space group R-3m."]}, "run_times": {"this_property": ["Our DFT code, r²SCAN single point with density of states (12 atoms, 320 k-points, 1,800-point k-mesh for the density of states): 8 s on 16 vCPUs (AMD EPYC)."]}}